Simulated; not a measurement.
{"formula": "Hf3RuGa3", "space_group": "Cmcm", "property": "optical response and colour of a metal", "method": {"name": "r²SCAN", "program": "dft", "known_error": "In our tests on 21 metals, its reflectance near 633 nm missed the measured one by 4 percentage points in the median, but by 19 to 28 in copper, TiN and AuAl₂, and in an earlier test by 38 in VN."}, "notes": ["The spectrum is that of independent particles, without local fields or spin–orbit coupling. The free electrons' damping isn't calculated, but taken as 0.1 eV. The transitions between bands are smeared by 0.1 eV, and their lifetimes, which would smooth peaks and dips, are left out.", "A reflectance is a flat surface's at normal incidence, and the colour is that of its mirror reflection in daylight. They and ε are means over polarisations. The film is free-standing and has that mean ε, and the sunlight is AM1.5G. The sphere is far smaller than the wavelength, and a value for a range is a mean over photon energy.", "The lowest plasmon is taken as the first energy at which ε₁ rises through zero with an ε₂ under 2, or under 5 if that zero is sharp. The strongest peak of energy loss can lie far higher. Over 8 eV ε₁ often grazes zero, so the plasmon can be many eV wide, and another zero could have counted. Its energy hasn't been tested against measurement."], "values": {"unscreened_plasma_energy_of_free_electrons_eV": 4.0, "least_unscreened_plasma_energy_over_polarisations_eV": 3.06, "polarisation_of_plasmon_and_onset": "along a", "lowest_plasmon_eV": 17.58, "interband_onset_eV": null, "reflectance_percent": {"450 nm": 44, "550 nm": 50, "633 nm": 55, "650 nm": 55}, "permittivity_at_633_nm": {"ε1": -2.2, "ε2": 18}, "interband_ε2": {"0.5 eV": 72, "0.75 eV": 45, "1 eV": 31, "1.25 eV": 25, "1.5 eV": 22, "2 eV": 17, "3 eV": 13, "5 eV": 9.8}, "plasmonic_quality_−ε1/ε2_at_633_nm": 0.12, "colour_CIELAB": {"L*": 76, "a*": 3, "b*": 6, "C*": 7}, "sunlight_absorbed_by_an_opaque_piece_percent": 43, "daylight_through_a_10_nm_film_percent": 29, "width_of_hyperbolic_range_eV": 0.0, "absorption_of_a_small_sphere_in_water_um2_per_um3": {"400 to 700 nm": 17, "700 to 1350 nm": 5.7}, "mean_interband_ε2_from_800_to_2500_nm": 36}, "structure": {"cell": {"a": 3.58, "b": 10.187, "c": 13.472}, "sites": [["Hf", "4c", 0, 0.0117, 0.25], ["Hf", "8f", 0, 0.3191, 0.0937], ["Ru", "4a", 0, 0, 0], ["Ga", "4c", 0, 0.7462, 0.25], ["Ga", "8f", 0, 0.4014, 0.6054]], "relaxed_in": "r²SCAN", "starting_structure": "a calculated one from the Alexandria database"}, "ground_state": {"method": "r²SCAN", "program": "dft", "energy_above_hull_meV_per_atom": 74, "magnetic_order": "none"}, "notes_on_the_results": {"notes": ["The free electrons' plasma energy is 4.00 eV (5.4 along a, 3.1 along b and 3.1 along c). The plasmon is given for light polarised along a, where the crystal conducts best. That polarisation's ε₁ first rises through zero at 3.47 eV, but with an ε₂ of 9.3 that is too damped to count as a plasmon. The lowest zero that is sharp, or has little loss, is the plasmon at 17.58 eV.", "For light polarised along a, the ε₂ of the transitions between bands is already over 1 at 0.3 eV, the lowest energy that is looked at, so no onset is given. A clear window, in which it stays under 1 just above the plasmon, is looked for only where the plasmon lies under 5 eV.", "The absorption of a small sphere of it in water has no strong, clear peak between 0.5 and 5 eV, but rises to 46 μm² per μm³ by 5 eV. The sphere's plasmon needs ε₁ near −3.5 and a small ε₂.", "From 2.21 eV to 3.47 eV, ε₁ is negative for one polarisation and positive for another, and that is the widest of several such stretches. But to count as hyperbolic it has to be larger in size than ε₂ in both, and no such range is 0.05 eV wide. Within that stretch it comes nearest at 2.49 eV, where ε is −3.4 + 13i along a, 2.6 + 12i along b and 3.4 + 13i along c."]}, "run_times": {"this_property": ["r²SCAN single point with independent-particle optics (14 atoms, 288 k-points, 144-point k-mesh for the optics, 249 bands, k·p interpolation between the k-points): 6.7 min on 4 vCPUs (Intel Xeon)."]}}